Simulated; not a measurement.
{"formula": "SrY2PtO6", "space_group": "P2_1/c", "property": "band gap", "method": {"name": "HSE06, without phonons or spin–orbit coupling, but for the values that name the coupling", "program": "dft", "known_error": "We have no test on such crystals, and in our tests on nine compounds of Pd, Pt or Ir without moments, none an oxide, fluoride or chloride, HSE06 missed the measured gap by 0.3 eV on average, either way."}, "notes": ["If this gap lies between the filled and the empty d levels of Pt, excitations within that shell can absorb light far below it.", "HSE06's band edges were sought on its k-mesh, at points where the ground state's bands lie at or near their edges, and where its own levels pointed to a narrower gap. So a place that symmetry doesn't fix is usually taken from those bands, and is only rough.", "The change that spin–orbit coupling makes to the gap is from HSE06 made self-consistent with it.", "Coordinates of k are in the reciprocal axes of the conventional cell."], "caution": "The crystal's structure or ground state is in some doubt; see the notes after the results.", "values": {"band_gap_eV": 3.82, "gap_type": "indirect", "valence_top_at": "zone-boundary point k = (0.5, 0, −1)", "conduction_bottom_at": "Γ", "least_direct_gap_eV": 4.02, "least_direct_gap_at": "near k = (0.43, 0.43, −0.89)", "band_gap_with_spin_orbit_eV": 3.72, "least_direct_gap_with_spin_orbit_eV": 3.92}, "structure": {"cell": {"a": 5.551, "b": 6.01, "c": 9.994, "beta": 124.19}, "sites": [["Sr", "2a", 0, 0, 0], ["Y", "4e", 0.2284, 0.0373, 0.7188], ["Pt", "2d", 0.5, 0, 0.5], ["O", "4e", 0.1468, 0.1233, 0.2887], ["O", "4e", 0.2076, 0.6568, 0.0233], ["O", "4e", 0.457, 0.2382, 0.1195]], "relaxed_in": "r²SCAN", "starting_structure": "a guess, made by putting other elements into a known structure and scaling its cell"}, "ground_state": {"method": "r²SCAN", "program": "dft", "energy_above_hull_meV_per_atom": 126, "band_gap_eV": 2.51, "band_gap_with_spin_orbit_eV": 2.38, "magnetic_order": "none"}, "notes_on_the_results": {"notes": ["The remaining notes are on the crystal's structure and ground state.", "The crystal's relaxation moved far from the starting structure."]}, "run_times": {"this_property": ["HSE06 single point with band energies, 2 runs (20 atoms): 28 s (18 k-points, bands at 2 k-points) and 54 s (36 k-points, bands at 8 k-points) on 16 vCPUs (AMD EPYC).", "HSE06+SOC single point with band energies (20 atoms, 18 k-points, bands at 2 k-points): 2.1 min on 32 vCPUs (AMD EPYC).", "Together these used 90 vCPU-minutes."]}}